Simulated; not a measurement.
{"formula": "Ga3AlP4", "space_group": "P-43m", "property": "point defect", "of": {"defect": "P vacancy"}, "method": {"name": "HSE06 supercell at one k-point, with the atoms relaxed from where r²SCAN left them after a search in PBEsol, and corrected for its size, with r²SCAN's changes of energy in a larger supercell of 96 atoms", "program": "VASP 6.6.1, with our DFT code for the band gap and the permittivities, and pydefect 0.10.1 for the correction", "known_error": "Seven anion vacancies' levels were 0.5 eV from measured ones on average; those tests had no larger supercell and no relaxation in the hybrid."}, "notes": ["Only the nearest neighbours are listed, so longer bonds may be left out.", "The remaining notes are on the crystal's structure and ground state.", "The gap in r²SCAN is typically 20 to 30% too narrow, by our tests."], "caution": "Some of these results are doubtful; see the notes after them.", "structure": {"cell": {"a": 5.46}, "sites": [["Ga", "3c", 0, 0.5, 0.5], ["Al", "1a", 0, 0, 0], ["P", "4e", 0.25, 0.25, 0.25]], "relaxed_in": "r²SCAN", "starting_structure": "an ordered model of a disordered alloy, made by putting other elements into a structure from the Materials Project or the Crystallography Open Database and relaxing it with the learned potential PET-OMat"}, "values": {"host_band_gap_eV": 2.29, "stable_charges": [3, 1, -1, -3], "further_charges_may_be_stable": true, "transition_levels": [{"charges": "+3/+1", "above_valence_band_eV": 0.31, "below_conduction_band_eV": 1.98}, {"charges": "+1/-1", "above_valence_band_eV": 1.29, "below_conduction_band_eV": 1.0}, {"charges": "-1/-3", "above_valence_band_eV": 2.11, "below_conduction_band_eV": 0.18}]}, "ground_state": {"method": "r²SCAN", "program": "our DFT code", "energy_above_hull_meV_per_atom": 3, "magnetic_order": "none"}, "notes_on_the_results": {"notes": ["Charges from +3 to −3 were calculated, in a supercell of 48 atoms whose images lie 9.5 Å apart. There, at one mean-value k-point, away from Γ, VASP relaxed 19 defect structures with PBEsol, and then, with r²SCAN, the best at each charge that the defect held. A relaxation stops, often at its first step in the second functional, once it is predicted to gain under 4 meV more in the first or 8 meV in the second, and that gain is counted. One that runs out of steps may have up to 50 meV left. The size correction (after Kumagai and Oba) uses a static permittivity of 10.9.", "VASP then relaxed the perfect cell and seven of the defect's structures in HSE06, on the same lattice. The perfect cell's atoms hardly moved. The valence-band top is the perfect cell's highest level, moved by r²SCAN's step from its k-point to the true top, and the gap of 2.3 eV is HSE06's by our DFT code.", "With r²SCAN, VASP also relaxed the states that are stable or nearly so in a larger supercell, of 96 atoms whose images lie 13.4 Å apart, and corrected them likewise. That changed their energies by −0.03 eV at +3, −0.09 eV at +2, −0.12 eV at +1, −0.12 eV at 0, +0.02 eV at −1, −0.06 eV at −2 and −0.11 eV at −3. HSE06 wasn't run in that cell, and its energies at those charges are given the same changes.", "As the Fermi level rises through the gap, the defect's charge goes from +3 to +1, then −1, then −3. (+3/+1) lies 0.31 eV above the valence-band top and 1.98 eV below the conduction-band bottom. It takes more than one electron at once, but there the charge +2 lies 0.06 eV higher, so near that a negative U isn't shown. (+1/−1) lies 1.29 eV above the valence-band top and 1.00 eV below the conduction-band bottom. It takes more than one electron at once, but there the charge 0 lies 0.02 eV higher, so near that a negative U isn't shown. (−1/−3) lies 2.11 eV above the valence-band top and 0.18 eV below the conduction-band bottom. It takes more than one electron at once, but there the charge −2 lies 0.08 eV higher, so near that a negative U isn't shown.", "Counting from the valence-band top, the study from r²SCAN's energies, in the same gap, has (+3/+1) at 0.24 eV; (+1/0) at 1.21 eV; (0/−1) at 1.27 eV; (−1/−3) at 2.01 eV.", "At a charge of +3, its 3 nearest Ga (at first 2.36 Å away) move about 0.55 Å outwards, and its nearest Al (at first 2.36 Å away) moves about 0.55 Å outwards. At a charge of +1, its 3 nearest Ga (at first 2.36 Å away) move by up to 0.3 Å outwards and 0.2 Å inwards, and its nearest Al (at first 2.36 Å away) moves about 0.2 Å inwards. At a charge of −1, its 3 nearest Ga (at first 2.36 Å away) move about 0.35 Å inwards, and its nearest Al (at first 2.36 Å away) moves about 0.3 Å inwards. At a charge of −3, one Al atom nearby moves 1.1 Å towards the site, and then has 3 Ga at 2.63 to 2.65 Å and 3 P at 2.67 to 2.71 Å.", "The defect's own relaxation in HSE06 gained 0.00 eV at +3, 0.01 eV at +2, 0.01 eV at +1, 0.01 eV at 0, 0.01 eV at −1, 0.01 eV at −2 and 0.01 eV at −3.", "The following capture's numbers are only for information, and aren't settled, since one of its two states isn't counted as stable. At a charge of −1 the defect can capture a hole from the valence-band top, which frees 1.27 eV. The atoms then move, by 5.6 amu^½ Å in mass-weighted distance, and give 0.52 eV to phonons, so the emission peaks at 0.75 eV. Of that relaxation, 0.04 eV is the correction for the cell's size, mostly for the ions' polarisation beyond it. The motion and its forces are only those within the cell. By the forces that set off that motion, the phonons' mean energy is 22 meV, and so the Huang–Rhys factor is 24. That makes the band 0.25 eV wide at half its height in the cold, and 0.40 eV at 300 K. The two states' parabolas cross 0.27 eV up, which is the classical barrier to capture without light. Any error in HSE06's gap passes into these energies. This capture is at the level (0/−1), 1.27 eV above the valence-band top and 1.03 eV below the conduction-band bottom. That isn't among the levels above, since the state at a charge of 0 misses being stable by 0.02 eV where it comes nearest. In that state, with one unpaired electron and 55% of the atoms' spin on three Ga, its 3 nearest Ga (at first 2.36 Å away) move by 0.1 to 0.3 Å inwards, and its nearest Al (at first 2.36 Å away) moves about 0.35 Å inwards.", "That near the conduction-band bottom, and at so high a charge, (−1/−3) may not lie in the gap at all, given the error of the correction for the cell's size."]}, "run_times": {"this_property": ["Our DFT code, r²SCAN single point (8 atoms, 54 k-points): 4 s on 4 vCPUs (AMD EPYC).", "Our DFT code, HSE06 single point with band energies (8 atoms, 54 k-points, bands at 2 k-points): 17 s on 16 vCPUs (AMD EPYC).", "Our DFT code, r²SCAN single point with band energies (8 atoms, 108 k-points, bands at 4 k-points): 5 s on 4 vCPUs (AMD EPYC).", "Our DFT code, r²SCAN DFPT Γ-point phonons, permittivity and Born charges with their ground state (8 atoms, 5×5×5 k-mesh, 5×5×5 k-mesh for the density and further k-points of its own for the field's response): 19 s on 16 vCPUs (AMD EPYC).", "pydefect, finite-size charge corrections, 35 runs: 2 to 3 s each on 4 vCPUs, summing to 74 s.", "Its runs, timed or not, include those on the perfect crystal, and the semilocal search for the defect's structures."]}}